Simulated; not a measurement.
{"formula": "Cu2TaS4", "space_group": "P-42m", "property": "Bader charges", "method": {"name": "r²SCAN+rVV10, with Bader's analysis of the density", "program": "our DFT code", "known_error": "In our tests on over 100 crystals, our DFT code's and VASP's mean charges of an element differed by 0.01 e in the median, and by about 0.3 e at most, in perchlorates, where our DFT code's match a calculation with all the electrons."}, "notes": ["A Bader charge is not an oxidation state: in a salt it's usually smaller, and in an alloy it also counts how the atoms share the space.", "Our own script averages the atoms' charges, and gives any maximum of the density on a bond between two like atoms of a non-metal or metalloid to those atoms.", "Electrons between the atoms, as in an electride, count as an atom's unless the density has a maximum there.", "The values leave out spin–orbit coupling."], "caution": "The crystal's structure or ground state is in some doubt; see the notes after the results.", "values": {"mean_charges_e": {"Cu": 0.55, "Ta": 1.97, "S": -0.77}, "mean_basin_volumes_Å3": {"Cu": 13.4, "Ta": 13.7, "S": 27.2}}, "structure": {"cell": {"a": 5.574, "c": 4.801}, "sites": [["Cu", "2e", 0.5, 0, 0], ["Ta", "1a", 0, 0, 0], ["S", "4n", 0.2484, 0.2484, 0.2487]], "relaxed_in": "r²SCAN+rVV10", "starting_structure": "a calculated one from the Alexandria database"}, "ground_state": {"method": "r²SCAN+rVV10", "program": "our DFT code", "energy_above_hull_meV_per_atom": 108, "magnetic_order": "ferromagnetic", "kind_of_order_is_decided_in_this_method": false}, "notes_on_the_results": {"notes": ["The remaining notes are on the crystal's structure and ground state.", "The magnetic order is undecided, since a rougher run with opposed spins, which are slight within the atomic spheres, ended near or below parallel spins and wasn't followed up. DFT often gives a metal weak moments that the real one lacks, so this one's may not be real."]}, "run_times": {"this_property": ["Our DFT code, r²SCAN+rVV10 single point with Bader charges (7 atoms, 588 k-points, spin-polarised): 39 s on 16 vCPUs (Intel Xeon)."]}}